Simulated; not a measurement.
{"formula": "ScWMn4", "space_group": "F-43m", "property": "plasma frequency and Fermi velocity", "method": {"name": "r²SCAN", "program": "The DFT code and BoltzTraP2 26.3.1", "known_error": "In our tests on 28 metals, its plasma frequencies missed the measured ones by 13% in the median and were mostly too high, most of all in the magnets Fe and FeSn, at 1.7 and 2.6 times the measured."}, "notes": ["BoltzTraP2 interpolated the bands from 1281 irreducible k-points. The sums over the Fermi surface are at 300 K, without spin–orbit coupling, averaged over magnetic domains. The plasma frequency is Drude's, unscreened. All electrons are taken to have one mean free path λ, which isn't calculated. Correlations that make electrons heavier are left out.", "These are the figures of the magnetic order that is given, and can change much with that order.", "The remaining notes are on the crystal's structure and ground state.", "r²SCAN can give a metal moments that are too large, or that the real one lacks, and can choose the wrong order.", "r²SCAN's large moments on Mn made several metals' volumes over 5% too large in our tests."], "caution": "The crystal's structure or ground state is in some doubt; see the notes after the results.", "values": {"plasma_frequency_eV": 1.82, "rms_fermi_velocity_1e5_m_per_s": 1.42, "resistivity_times_mean_free_path_1e-16_ohm_m2": 22.6}, "structure": {"cell": {"a": 7.075}, "sites": [["Sc", "4a", 0, 0, 0], ["W", "4c", 0.25, 0.25, 0.25], ["Mn", "16e", 0.6247, 0.6247, 0.6247]], "relaxed_in": "r²SCAN", "starting_structure": "a calculated one from the Alexandria database"}, "ground_state": {"method": "r²SCAN", "program": "dft", "energy_above_hull_meV_per_atom": 162, "magnetic_order": "antiferromagnetic"}, "notes_on_the_results": {"notes": ["On their own k-mesh, these sums have 0.92 states per eV and atom at the Fermi level.", "The remaining notes are on the crystal's structure and ground state.", "In its magnetic order, a distortion strains the crystal by up to 1.6% and shifts atoms by up to 0.04 Å, which is averaged out in the structure that is given."]}, "run_times": {"this_property": ["r²SCAN single point with band energies, 9 runs (12 atoms, 500 k-points, spin-polarised): from 33 s (bands at 80 k-points) to 83 s (bands at 320 k-points) on 16 vCPUs (AMD EPYC), summing to 9.7 min.", "BoltzTraP2, band interpolation and Boltzmann transport, 4 runs (12 atoms, 18 bands): from 5 s (80 irreducible k-points) to 12 s (1,281 irreducible k-points) on 4 vCPUs (AMD EPYC), summing to 29 s.", "Together these used 2.6 vCPU-hours."]}}